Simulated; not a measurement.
{"what": "Modifying a surface, as before an etch: added N, on bare Al(110)", "coverage": "16 N atoms in the cell, which is 17.8 per nm², or 2 for each (1×1) cell of the unreconstructed face", "series": "The coverage changes, through 1, 2, 4, 6, 8, 12 and 16 in the cell.", "method": "Plane-wave PAW DFT in our DFT code, with a smooth cutoff centred on 570 eV, a shifted 3×4 mesh, a dipole correction, and Gaussian smearing of 0.2 eV, extrapolated to zero. Slabs and gases were relaxed in r²SCAN+rVV10. RPBE and rev-vdW-DF2 are single points on the r²SCAN+rVV10 structures and lattice, and of those only rev-vdW-DF2 has dispersion. The cell keeps the untreated lattice, so a modified layer can be strained. Energies have no zero-point, thermal or spin–orbit terms, and none is a barrier. Each slab's energy had a search for lower electronic states, spin-polarised ones included. Each gas is the lowest of a few shapes, in each functional's own lowest spin, which needn't be the measured ground state.", "starting_surface": "Al₆₄, over 90.0 Å². The slab was cut from the bulk crystal, with 8 atomic layers. The lowest 3 are held at the bulk's places.", "search": "Basin hopping with short anneals, on the learned potentials PET-MAD-XS and PET-MAD-S (1.6), which have no spin, tried 19,494 structures, with the added atoms on the surface, in its bonds and beneath it. From the lowest, 400 more were tried on another learned potential. The lowest structures with other added elements were also tried here, first on a learned potential. The surface's own atoms could move, but none was added or lost. A structure didn't count if a molecule had come off, if two like added atoms had bonded, if one lay among the held atoms, or if it stood over 6 Å above the starting top. DFT calculated 20 of them and relaxed 8, with PET-MAD-S choosing the optimiser's steps. DFT ranked them without spin, apart from the few that had a search for lower states. The lowest in this cell needn't be the real surface's form, nor one that it can reach.", "known_errors": "This kind's check against measurements passed for structures, and missed for energies and levels. In r²SCAN+rVV10, 25 bond lengths of adatoms on metals, Si and Ge were off by a mean 1.3% (0.03 Å), and the commonest site was right in all 30 layers, though for I on Ni(100) the lowest structure was a rebuilt one, and not the measured overlayer. It overbound H, O, Cl and I on metals by a mean 12% of the bond to the free atom (0.41 eV in 14 cases, against a mark of 8%), and by 28% in the four with a halogen. On those 14, rev-vdW-DF2 erred by 12% and RPBE by 5%. They take the lowest calculated coverage, which can be below the measured one. In r²SCAN+rVV10, eight changes of a work function, ionisation energy or electron affinity were off by a mean 38% (0.51 eV, against a mark of 25%), and 11 of 12 measured signs were right. The largest error was 87% (2.6 eV), for O on diamond, where the search found a rebuilt layer that the real surface needn't have. Against nine measured enthalpies of reactions among main-group gases, the bare electronic energies were off by a mean 2% (0.16 eV) in r²SCAN+rVV10, 8% in RPBE, 5% in rev-vdW-DF2 and 2% in HSE06. Against four of tungsten's fluorides, which also lack spin–orbit coupling, r²SCAN+rVV10 overbound by a mean 7% (0.9 eV). Removal energies haven't been checked against measurements, and aren't etch rates. They can jump by several eV between coverages, with how well the hole heals. Of about 1,600 whose remaining atoms another calculation also reached, a fifth were over 10% lower with the rest in its lowest known form. RPBE's removal energies can be far below the others'. In one test each on Si, TiN and HfO₂, relaxing the slabs in RPBE at its own volume raised them by 1, 5 and 19% (up to 0.65 eV), which closed under a fifth of that difference. A second search, twice as hard and from another seed, ended over 0.05 eV a cell above or below the first in 3 of 78 plain overlayers, and in 33 of 76 rebuilt layers. Those 33 differed by a median 3% of the mean reaction energy (0.04 eV), and four by over 10%. On the same structures and one k-point, VASP differed from our DFT code by a mean 0.7% in both 173 reaction energies (0.01 eV) and 100 removal energies (0.03 eV). Lower structures can still have been missed. A rebuilt layer's shift of levels depends on the structure that its search ended in, which all the methods share. In 76 such layers a second search moved it by a mean 22% (0.24 eV) in r²SCAN+rVV10, and by up to 2 eV, with a change of sign. It moved 78 plain overlayers' shifts by a mean 4%, and seven of those by 0.05 to 0.5 eV.", "lowest_structure_in_r²SCAN+rVV10": "Back bonds broken in the cell: 48. Added atoms that lie beneath a neighbour: 7. Atoms other than H, N, O, S and halogens that lie over 1.2 Å from the starting places that they best match: 11 Al (up to 3.3 Å; 5 lifted by over 1.5 Å, and at most 2.7). With so many moved, another matching of the atoms could give far fewer broken and new bonds. New bonds among the surface's own atoms: 1 Al–Al.", "reaction_energies_eV (negative is downhill)": [{"reaction": "1/2 N₂(g) → N(surface)", "mean_from_the_starting_surface": {"r²SCAN+rVV10": -2.43, "RPBE": -1.67, "rev-vdW-DF2": -2.27}, "methods_on_its_sign": "they agree", "mean_from_12_to_16_in_the_cell": {"r²SCAN+rVV10": -2.66, "RPBE": -1.8, "rev-vdW-DF2": -2.49}}, {"reaction": "N(g) → N(surface)", "mean_from_the_starting_surface": {"r²SCAN+rVV10": -7.22, "RPBE": -6.73, "rev-vdW-DF2": -7.43}, "methods_on_its_sign": "they agree"}, {"reaction": "NH₃(g) → N(surface) + 3/2 H₂(g)", "mean_from_the_starting_surface": {"r²SCAN+rVV10": -1.43, "RPBE": -0.86, "rev-vdW-DF2": -1.43}, "methods_on_its_sign": "they agree"}], "taking_off_an_atom": {"about": "The energy to take one atom of the surface into the gas, alone or with ligands from within 5 Å. PET-MAD-S ranked up to 12 unlike atoms that have enough within that reach, mostly with only their own and the nearest others, and DFT relaxed what the easiest of those left behind. That had no further search, so each value is an upper bound on its reaction's energy in this cell. A lone atom was taken from a modified site. Bonds and moves are net changes, since a like atom can drop into the hole. Only these products were tried.", "from_this_surface": [{"leaves_as": "Al(g)", "its_unpaired_electrons_in_r²SCAN+rVV10": 1, "energy_eV": {"r²SCAN+rVV10": 4.31, "RPBE": 3.65, "rev-vdW-DF2": 3.89}, "methods_on_the_sign": "they agree", "bonds_cut": {"Al–Al": 6, "Al–N": 2}, "net_bonds_gained_by_the_rest": {"Al–Al": 1, "Al–N": 2}, "atoms_tried": 12, "largest_move_of_the_rest_Å": 1.19}], "from_the_starting_surface": [{"leaves_as": "Al(g)", "its_unpaired_electrons_in_r²SCAN+rVV10": 1, "energy_eV": {"r²SCAN+rVV10": 3.92, "RPBE": 3.27, "rev-vdW-DF2": 3.48}, "methods_on_the_sign": "they agree", "bonds_cut": {"Al–Al": 7}, "atoms_tried": 3, "largest_move_of_the_rest_Å": 0.09}]}, "the_modified_layer": {"about": "All in r²SCAN+rVV10, as means over each group. For the surface's own atoms, two numbers are the values before and after the modification. Bonds are judged by distance. A back bond joins two of the starting surface's atoms, other than H and terminal groups, and counts as broken once it's 25% longer or another atom has gone into it. ICOHP (more negative for a stronger covalent bond, and not a bond energy) and the bond order ICOBI come from our DFT code's own, still provisional projection, and compare only between bonds of the same elements. Bader's charges are left out where their basins are in doubt. Löwdin's depend on the projection, and show only trends.", "added_atoms": [{"atoms": "6 N, bonded to 4 Al, with at least one of those over 0.6 Å above it", "height_over_those_Å": -0.03, "Bader_charge_e": -2.51, "Löwdin_charge_e": -1.04, "N–Al": {"length_Å": 1.895, "range_Å": [1.81, 2.02], "ICOHP_eV": -5.33, "ICOBI": 0.59}}, {"atoms": "5 N, bonded to 3 Al", "height_over_those_Å": 0.35, "Bader_charge_e": -2.46, "Löwdin_charge_e": -1.07, "N–Al": {"length_Å": 1.796, "range_Å": [1.77, 1.82], "ICOHP_eV": -6.81, "ICOBI": 0.82}}, {"atoms": "4 N, bonded to 4 Al", "height_over_those_Å": 0.43, "Bader_charge_e": -2.53, "Löwdin_charge_e": -1.05, "N–Al": {"length_Å": 1.892, "range_Å": [1.79, 2.05], "ICOHP_eV": -5.44, "ICOBI": 0.61}}, {"atoms": "1 N, bonded to 5 Al, with at least one of those over 0.6 Å above it", "height_over_those_Å": -0.09, "Bader_charge_e": -2.65, "Löwdin_charge_e": -1.03, "N–Al": {"length_Å": 1.952, "range_Å": [1.91, 1.99], "ICOHP_eV": -4.26, "ICOBI": 0.45}}], "lowest_and_highest_added_atom_over_the_starting_top_Å": [-1.41, 1.71], "mean_distance_to_the_nearest_like_added_atom_Å": {"N": 2.84}, "the_surface's_atoms": [{"atoms": "5 Al, bonded to 1 N of the added atoms", "rise_Å": 0.29, "Bader_charge_e": [-0.02, null], "change_of_Löwdin_charge_e": 0.28, "back_bonds_an_atom": {"before": 12.0, "kept": 9.0, "broken": 3.0}, "kept_back_bonds": {"to": "Al", "length_Å": [2.824, 2.955], "ICOHP_eV": [-1.67, -1.56], "ICOBI": [0.224, 0.22]}}, {"atoms": "1 Al, bonded to 2 N of the added atoms", "rise_Å": 0.36, "Bader_charge_e": [0.07, null], "change_of_Löwdin_charge_e": 0.39, "back_bonds_an_atom": {"before": 11.0, "kept": 9.0, "broken": 2.0}, "kept_back_bonds": {"to": "Al", "length_Å": [2.82, 2.887], "ICOHP_eV": [-1.77, -1.46], "ICOBI": [0.258, 0.196]}}, {"atoms": "7 Al, bonded to 3 N of the added atoms", "rise_Å": 0.61, "Bader_charge_e": [0.02, null], "change_of_Löwdin_charge_e": 0.84, "back_bonds_an_atom": {"before": 10.0, "kept": 6.3, "broken": 3.7, "new": {"Al": 0.1}}, "kept_back_bonds": {"to": "Al", "length_Å": [2.814, 2.963], "ICOHP_eV": [-1.86, -0.94], "ICOBI": [0.28, 0.108]}}, {"atoms": "4 lifted Al, bonded to 3 N of the added atoms", "rise_Å": 2.1, "Bader_charge_e": [0.0, 2.45], "change_of_Löwdin_charge_e": 1.11, "back_bonds_an_atom": {"before": 9.0, "kept": 4.2, "broken": 4.8}, "kept_back_bonds": {"to": "Al", "length_Å": [2.787, 3.034], "ICOHP_eV": [-2.13, -0.58], "ICOBI": [0.34, 0.046]}}, {"atoms": "4 Al, bonded to 4 N of the added atoms", "rise_Å": 0.72, "Bader_charge_e": [-0.07, 2.5], "change_of_Löwdin_charge_e": 1.08, "back_bonds_an_atom": {"before": 7.0, "kept": 4.2, "broken": 2.8}, "kept_back_bonds": {"to": "Al", "length_Å": [2.79, 2.866], "ICOHP_eV": [-2.24, -0.65], "ICOBI": [0.373, 0.049]}}, {"atoms": "1 lifted Al, bonded to 4 N of the added atoms", "rise_Å": 1.96, "Bader_charge_e": [0.07, 2.5], "change_of_Löwdin_charge_e": 1.11, "back_bonds_an_atom": {"before": 11.0, "kept": 5.0, "broken": 6.0}, "kept_back_bonds": {"to": "Al", "length_Å": [2.812, 2.957], "ICOHP_eV": [-1.84, -0.57], "ICOBI": [0.269, 0.043]}}], "broken_back_bonds_in_the_cell": 48}, "levels_eV": {"work_function_before_and_after": {"r²SCAN+rVV10": [4.18, 3.33], "RPBE": [4.03, 3.17], "rev-vdW-DF2": [4.26, 3.54]}, "its_change": {"r²SCAN+rVV10": -0.85, "RPBE": -0.86, "rev-vdW-DF2": -0.72}}, "other_structures": {"others_that_r²SCAN+rVV10_relaxed_to_within_0.01_to_0.2_eV_a_cell": 0, "some_with_other_sites_or_bonds (which needn't be the next lowest)": [{"r²SCAN+rVV10_energy_above_this_one_eV_a_cell": 0.29, "added_atoms": "5 N bonded to 3 Al; 5 N bonded to 4 Al; 4 N bonded to 4 Al, with at least one of those over 0.6 Å above it; 2 N bonded to 5 Al, with at least one of those over 0.6 Å above it. Broken bonds of the surface's own: 50. New ones: 5."}]}, "structure": {"about": "Relaxed in r²SCAN+rVV10, in Cartesian Å, and without its 32 deepest atoms.", "cell": [[11.281, 0.0, 0.0], [0.0, 7.977, 0.0], [0.0, 0.0, 29.0]], "added": ["N 9.00 3.52 13.53", "N 1.80 7.83 13.40", "N 0.83 2.82 13.31", "N 5.83 4.14 13.28", "N 4.88 7.14 13.24", "N 10.05 0.64 12.84", "N 6.99 1.36 12.79", "N 7.85 6.30 12.72", "N 11.02 5.69 12.56", "N 3.77 1.99 12.46", "N 2.86 5.02 12.44", "N 9.19 4.99 10.65", "N 8.36 0.09 10.65", "N 5.46 0.89 10.60", "N 1.02 4.33 10.50", "N 4.27 3.80 10.40"], "others": ["Al 10.38 2.39 13.36", "Al 7.27 3.06 13.33", "Al 6.14 5.89 13.20", "Al 2.13 1.60 13.11", "Al 3.16 6.70 13.05", "Al 0.14 7.39 12.96", "Al 8.29 0.08 12.64", "Al 9.27 5.05 12.60", "Al 5.22 0.77 12.49", "Al 1.11 4.40 12.45", "Al 4.28 3.79 12.38", "Al 10.07 0.98 10.85", "Al 7.16 1.60 10.78", "Al 7.74 6.18 10.67", "Al 10.94 5.66 10.54", "Al 3.89 1.93 10.46", "Al 2.80 5.03 10.43", "Al 0.39 2.77 9.76", "Al 8.66 3.49 9.70", "Al 5.75 4.36 9.42", "Al 2.73 7.63 9.32", "Al 5.52 7.96 8.99", "Al 0.10 7.81 8.95", "Al 8.47 0.07 8.74", "Al 7.01 2.13 7.71", "Al 9.91 2.08 7.68", "Al 7.06 6.01 7.67", "Al 4.19 6.02 7.65", "Al 1.49 1.88 7.58", "Al 1.44 5.94 7.56", "Al 9.90 5.97 7.56", "Al 4.19 1.93 7.52"]}, "run_times": ["r²SCAN+rVV10 relaxation of the starting surface in our DFT code, with other functionals' single points (64 atoms): 290 s on 16 vCPUs (AMD EPYC).", "r²SCAN+rVV10 relaxations of a gas in our DFT code, with other functionals' single points, 5 runs (1 to 4 atoms): 29 to 1,029 s each on 8 vCPUs (AMD EPYC, Intel Xeon).", "relaxations with the treatment undone, on the learned potential PET-MAD-S (1.6): 38 s on 32 vCPUs (Intel Xeon).", "r²SCAN+rVV10 relaxations of the surfaces that products leave behind, in our DFT code, with other functionals' single points, 2 runs (63 to 79 atoms): 349 to 539 s each on 32 vCPUs (AMD EPYC).", "basin hopping on the learned potentials PET-MAD-XS and PET-MAD-S (1.6), 2 runs (80 atoms): 1,940 to 2,958 s each on 16 vCPUs (AMD EPYC).", "random changes to structures, with no calculation, 2 runs: 5 to 10 s each on 4 vCPUs (AMD EPYC, Intel Xeon).", "relaxations with a learned potential, and not DFT, 3 runs (80 atoms): 2 to 42 s each on one shared H100.", "r²SCAN+rVV10 relaxations of a coverage's candidates in our DFT code, with other functionals' single points (80 atoms): 3,194 s on 32 vCPUs (Intel Xeon)."]}